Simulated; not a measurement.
{"reaction": "[Mn(H₂O)₆]²⁺ + C₂H₄NO₂⁻ ⇌ [Mn(C₂H₄NO₂)(H₂O)₄]⁺ + 2 H₂O", "what": "Binding of C₂H₄NO₂⁻, to give Mn(II) with 1 × glycinate, at a net charge of +1", "ligand": {"name": "glycinate", "as_a_neutral_molecule": "C₂H₅NO₂", "SMILES_without_its_movable_protons,_and_with_its_donors_numbered": "[NH2:1]CC([O-:2])=[O:3]"}, "about": "An equilibrium in water at 25 °C and infinite dilution, of the sort that decides what wet etches, cleans and polishes dissolve and keep in solution. A complex here has one central atom, and is given in its lowest form found, with whatever number of bound waters that has. Ions and ligands are crossed to fill series, so many of these species would really precipitate, polymerise or react further, or form too slowly to be seen, and none of that is considered.", "series": ["Binding of C₂H₄NO₂⁻, to give M(II) with 1 × glycinate, at a net charge of +1", "Binding of L, with a charge of −1, to give Mn(II) with 1 × L, at a net charge of +1", "Binding of C₂H₄NO₂⁻, to give Mn(II) with n × glycinate, at a net charge of +2 − n"], "method": {"solvent": "There are two models of the water, both inside a continuum. The fuller one gives each solute 12 explicit outer waters, beyond any that are bound to its centre. The other has no outer waters. The continuum has no hydrogen bonds, and hydrates small or highly charged ions too weakly, so without outer waters a reaction that neutralises charge is often too favourable by many powers of ten.", "structures": "The learned potential OrbMol-v2, with a cheap continuum and corrections from DFT, searched the number of bound waters, the donors, the protons' places, the shape and the conformation. The lowest forms were then relaxed in B3LYP-D4 by PySCF, in C-PCM water with SMD's radii, with def2-SVP on H to F, def2-TZVP on heavier atoms (less the main groups' f functions), and diffuse functions on N, chalcogens and halogens. They were ranked by their free energy in ωB97M-V, the main method, less 8 kJ/mol for each bound water, which is our estimate of its gain from outer waters. The lowest was given outer waters, as were any close second and any likely form with one or two more bound waters, which may last only among outer ones. The lowest of those was then taken, by that method and the potential's vibrations, or by DFT's own where those were in doubt. It's used in every method. The model with no outer waters uses the form from which that cluster was begun, which needn't be its own lowest. Except under its clusters, a species is described below as it is with no outer waters.", "outer_waters": "The learned potential searched about 250 arrangements of the outer waters on that form, and B3LYP-D4 relaxed the whole of the likeliest cluster in which the solute keeps its protons and ligands. Its vibrations are from one-sided differences of DFT's forces, less the potential's estimate of their anharmonic error. A solute X has the chemical potential of X(H₂O)₁₂, less that of (H₂O)₁₂ at a twelfth of the liquid's concentration. One minimum so stands for the liquid's many arrangements. Bound waters may come off as it relaxes, which leaves more than 12 outer ones, and those further ones are subtracted at water's own chemical potential. The solute's conformation isn't searched again among the waters, so it may keep an inner hydrogen bond that they would really open. A free ligand, or an ion with only water's ligands, usually has the mean of two or three independent searches. Any CCSD(T) value with outer waters is ωB97M-V's, plus what CCSD(T) changes in the reaction without them, in which each proton is for this counted as H₃O⁺ less H₂O. There is none if a species has another form among the waters.", "free_energies": "All methods share the terms for nuclear motion: a rigid rotor with B3LYP-D4's unscaled harmonic vibrations, from differences of its forces, with Grimme's free-rotor entropy for modes under about 100 cm⁻¹. Small imaginary wavenumbers, which waters' nearly free turns often give, count as real. The terms include the spin's multiplicity and the symmetry number, which for a complex and its clusters is that of its donors on the nearest ideal polyhedron, halved if it's chiral and its ligand isn't. A linear complex has the whole molecule's, if that is larger. Other forms, conformers and orbital degeneracy aren't counted. Solutes are at 1 mol/L, and water is the pure liquid.", "energies": "Final energies are single points by PySCF, in the def2-TZVPD basis with density fitting, in SMD's continuum of water at 25 °C, with SMD18's radii for Br and I and at least 2 Å for each metal. Elements past Kr have def2's scalar-relativistic core potentials, and there is no other relativity, no spin–orbit coupling and no counterpoise correction. The second continuum is C-PCM, with 1.2 times the van der Waals radii (1.32 Å for H, and at least 2.4 Å for metals) and no surface tensions. The values in a vacuum are on the same structures. There most ions with two or more negative charges don't bind their last electrons, which only the basis holds in. Open shells are unrestricted. Several fillings of the centre's open shell were tried where its levels lie close.", "water": "With outer waters, a water molecule's chemical potential is the step from (H₂O)₁₂ to (H₂O)₁₃, by the means of about 16 searches of each. Without them, it's that of one molecule in the continuum, at 55.34 mol/L.", "properties": "Charges, spins and Wiberg's bond orders are of ωB97M-V's orbitals in SMD, in intrinsic atomic orbitals that are built on the free atoms' Hartree–Fock orbitals. The frontier levels are that calculation's too, where the lowest empty one is often a diffuse state, and the dipole is about the centre of mass.", "tests": "Of 464 species that were searched again with twice the starts, 13 came out over 14 kJ/mol lower with outer waters, which is 2.5 powers of ten in a constant, and 13 as much higher. The largest fall was 25 kJ/mol. Of 925 searches of outer waters on ions that had several, 1 ended over 25 kJ/mol above their middle one, or the lower of two. Such a stray is left out, but wouldn't be noticed in a complex with a ligand, which nearly always has only one. In 189 reactions with no outer waters, ωB97M-V/def2-QZVPPD was 2.9 kJ/mol from the main method on average (4.2% of their free energies' mean size). In 189 reactions with no outer waters, ωB97M-V by Psi4 was 0.9 kJ/mol from the main method on average (1.3% of their free energies' mean size).", "runs": "The runs below include those on rival forms, whose warnings needn't apply to the forms that are used."}, "results": [{"model": "with 12 outer waters", "equation": "[Mn(H₂O)₆]²⁺ + C₂H₄NO₂⁻ ⇌ [Mn(C₂H₄NO₂)(H₂O)₄]⁺ + 2 H₂O", "known_error": "Against 553 binding constants that were measured, or follow from measured constants, ωB97M-V's values with 12 outer waters were 2.5 powers of ten off on average (50% of their mean size), with a mean error of +1.8. The other methods' average misses were: PBE0-D3(BJ) 3.3, r²SCAN-D4 2.9, CCSD(T) 2.5 (on 131). Between like-charged cases that differ only in the ion or the ligand, the 2741 changes were off by 67% of their measured mean size, and 92% of the 1754 of a power of ten or more had the right sign. Within one oxidation state, the 2708 changes were off by 67% of their measured mean size, and 92% of the 1736 of a power of ten or more had the right sign. The check of ωB97M-V, whose marks were 2 powers of ten, 50% and 85%, was missed. For the 172 with a ligand that we class, like this one, as binding by two donors, the mean error was +2.3, with a standard deviation of 1.8. For the 137 with this case's charges, the mean error was +1.3, with a standard deviation of 2.0. For the 22 with this ion, the mean error was +1.9, with a standard deviation of 3.3. For the 20 with this ligand, the mean error was +0.5, with a standard deviation of 1.9.", "scatter": "Independent searches of one solute's outer waters scatter by about 6 kJ/mol, which here is a standard deviation of about 1.4 in the value.", "log₁₀ K of binding": {"ωB97M-V": 5.1, "PBE0-D3(BJ)": 6.2, "r²SCAN-D4": 4.9}, "agreement": "The 3 methods agree in sign, and span 1.3, or 25% of ωB97M-V's value. They share the structures and the model of the water, whose errors aren't in that spread."}, {"model": "with no outer waters", "equation": "[Mn(H₂O)₆]²⁺ + C₂H₄NO₂⁻ ⇌ [Mn(C₂H₄NO₂)(H₂O)₄]⁺ + 2 H₂O", "known_error": "Against 553 binding constants that were measured, or follow from measured constants, ωB97M-V's values with no outer waters were 9.3 powers of ten off on average (185% of their mean size), with a mean error of +9.3. The other methods' average misses were: PBE0-D3(BJ) 10.0, r²SCAN-D4 10.1, LC-ωPBE-D3(BJ) 10.4, CCSD(T) 9.1 (on 188). Between like-charged cases that differ only in the ion or the ligand, the 2741 changes were off by 121% of their measured mean size, and 93% of the 1754 of a power of ten or more had the right sign. Within one oxidation state, the 2708 changes were off by 120% of their measured mean size, and 93% of the 1736 of a power of ten or more had the right sign. The check of ωB97M-V, whose marks were 2 powers of ten, 50% and 85%, was missed. For the 172 with a ligand that we class, like this one, as binding by two donors, the mean error was +9.8, with a standard deviation of 4.6. For the 137 with this case's charges, the mean error was +7.7, with a standard deviation of 4.2. For the 22 with this ion, the mean error was +7.7, with a standard deviation of 5.3. For the 20 with this ligand, the mean error was +7.0, with a standard deviation of 3.0.", "log₁₀ K of binding": {"ωB97M-V": 10.6, "PBE0-D3(BJ)": 11.2, "r²SCAN-D4": 10.7, "LC-ωPBE-D3(BJ)": 11.9}, "agreement": "The 4 methods agree in sign, and span 1.3, or 12% of ωB97M-V's value. They share the structures and the model of the water, whose errors aren't in that spread.", "in_another_continuum": {"ωB97M-V in C-PCM": 15.2}}], "free_energy's_parts_kJ_per_mol": {"ωB97M-V energy in a vacuum": -773.5, "ωB97M-V SMD solvation": 719.6, "B3LYP-D4 nuclear motion, with spin and symmetry": -6.5, "total with no outer waters": -60.5, "ωB97M-V change to the model with outer waters": 31.6, "total with 12 outer waters": -28.9}, "species": [{"species": "[Mn(H₂O)₆]²⁺", "spin": "sextet", "spins_tried": ["sextet"], "ωB97M-V_⟨S²⟩": 8.752, "coordination_number": 6, "shape": "octahedral", "bonds_to_the_centre": [{"donor": "H₂O", "B3LYP-D4_lengths_Å": [2.21, 2.212, 2.213, 2.213, 2.215, 2.215], "ωB97M-V_bond_orders": [0.15, 0.15, 0.15, 0.15, 0.15, 0.15]}], "ωB97M-V_charges_e": {"Mn": 1.48, "H₂O, on average": 0.09}, "ωB97M-V_spin_on_the_centre": 4.81, "most_positive_proton": {"on": "O", "ωB97M-V_charge_e": 0.435, "B3LYP-D4_bond_length_Å": 0.971}, "ωB97M-V_levels_eV": {"highest filled": -10.016, "lowest empty": 0.285}, "ωB97M-V_dipole_D": 3.4, "ωB97M-V_SMD_solvation_energy_kJ_per_mol": -900.8, "B3LYP-D4_zero_point_energy_kJ_per_mol": 376.2, "symmetry_number": 24, "searched": {"relaxations by the learned potential": 264, "constitutions ranked by DFT": 10, "forms that DFT began to relax": 6}, "other_forms": [{"form": "[Mn(H₂O)₇]²⁺", "spin": "sextet", "shape": "capped trigonal prismatic", "donors": {"H₂O": 7}, "free_energy_above_it_with_no_outer_waters_kJ_per_mol": {"ωB97M-V": 15.7, "PBE0-D3(BJ)": 20.6, "r²SCAN-D4": 13.2, "LC-ωPBE-D3(BJ)": 22.6}}, {"form": "[Mn(H₂O)₅]²⁺", "spin": "sextet", "shape": "trigonal bipyramidal", "donors": {"H₂O": 5}, "free_energy_above_it_with_no_outer_waters_kJ_per_mol": {"ωB97M-V": 18.7, "PBE0-D3(BJ)": 15.2, "r²SCAN-D4": 19.7, "LC-ωPBE-D3(BJ)": 13.6}}], "forms_compared_with_outer_waters": {"about": "Each is from its own search, and as DFT left it. Their free energies are by ωB97M-V and the learned potential's vibrations, and are unsure by about 10 kJ/mol. ", "forms": [{"form": "[Mn(H₂O)₆]²⁺", "spin": "sextet", "shape": "octahedral", "donors": {"H₂O": 6}, "free_energy_kJ_per_mol": 0}, {"form": "[Mn(H₂O)₇]²⁺", "spin": "sextet", "shape": "capped trigonal prismatic", "donors": {"H₂O": 7}, "free_energy_kJ_per_mol": 14}]}, "its_clusters_with_outer_waters": [{"hydrogen_bonds_given_to_the_outer_waters": 12, "hydrogen_bonds_taken_from_them": 3, "ωB97M-V_charge_on_them_e": 0.6, "B3LYP-D4_bonds_to_the_centre_Å": {"H₂O": [2.188, 2.193, 2.224, 2.242, 2.256, 2.274]}, "ωB97M-V_chemical_potential_less_that_with_no_outer_waters_kJ_per_mol": -12.7}, {"hydrogen_bonds_given_to_the_outer_waters": 12, "hydrogen_bonds_taken_from_them": 4, "ωB97M-V_charge_on_them_e": 0.56, "B3LYP-D4_bonds_to_the_centre_Å": {"H₂O": [2.191, 2.219, 2.229, 2.239, 2.254, 2.256]}, "ωB97M-V_chemical_potential_less_that_with_no_outer_waters_kJ_per_mol": -19.8}]}, {"species": "C₂H₄NO₂⁻", "spin": "singlet", "most_positive_proton": {"on": "N", "ωB97M-V_charge_e": 0.298, "B3LYP-D4_bond_length_Å": 1.021}, "ωB97M-V_most_negative_donor's_charge_e": -0.8, "ωB97M-V_levels_eV": {"highest filled": -9.152, "lowest empty": 1.204}, "ωB97M-V_dipole_D": 8.14, "ωB97M-V_SMD_solvation_energy_kJ_per_mol": -314.9, "B3LYP-D4_zero_point_energy_kJ_per_mol": 174.2, "symmetry_number": 1, "searched": {"relaxations by the learned potential": 132, "constitutions ranked by DFT": 1, "forms that DFT began to relax": 1}, "its_clusters_with_outer_waters": [{"hydrogen_bonds_given_to_the_outer_waters": 0, "hydrogen_bonds_taken_from_them": 6, "ωB97M-V_charge_on_them_e": -0.44, "ωB97M-V_chemical_potential_less_that_with_no_outer_waters_kJ_per_mol": -21.5}, {"hydrogen_bonds_given_to_the_outer_waters": 0, "hydrogen_bonds_taken_from_them": 6, "ωB97M-V_charge_on_them_e": -0.46, "ωB97M-V_chemical_potential_less_that_with_no_outer_waters_kJ_per_mol": -17.7}, {"hydrogen_bonds_given_to_the_outer_waters": 0, "hydrogen_bonds_taken_from_them": 5, "ωB97M-V_charge_on_them_e": -0.42, "ωB97M-V_chemical_potential_less_that_with_no_outer_waters_kJ_per_mol": -10.9}]}, {"species": "[Mn(C₂H₄NO₂)(H₂O)₄]⁺", "spin": "sextet", "spins_tried": ["sextet"], "ωB97M-V_⟨S²⟩": 8.752, "coordination_number": 6, "shape": "octahedral", "opposite_each_other": ["H₂O and H₂O", "H₂O and amine N of C₂H₄NO₂", "H₂O and carboxyl O of C₂H₄NO₂"], "bonds_to_the_centre": [{"donor": "carboxyl O of C₂H₄NO₂", "B3LYP-D4_lengths_Å": [2.137], "ωB97M-V_bond_orders": [0.2]}, {"donor": "amine N of C₂H₄NO₂", "B3LYP-D4_lengths_Å": [2.246], "ωB97M-V_bond_orders": [0.18]}, {"donor": "H₂O", "B3LYP-D4_lengths_Å": [2.23, 2.232, 2.249, 2.251], "ωB97M-V_bond_orders": [0.15, 0.14, 0.14, 0.14]}], "ωB97M-V_charges_e": {"Mn": 1.45, "C₂H₄NO₂": -0.77, "H₂O, on average": 0.08}, "ωB97M-V_spin_on_the_centre": 4.8, "most_positive_proton": {"on": "O", "ωB97M-V_charge_e": 0.433, "B3LYP-D4_bond_length_Å": 0.971}, "ωB97M-V_levels_eV": {"highest filled": -8.918, "lowest empty": 0.43}, "ωB97M-V_dipole_D": 21.49, "ωB97M-V_SMD_solvation_energy_kJ_per_mol": -434.5, "B3LYP-D4_zero_point_energy_kJ_per_mol": 432.9, "symmetry_number": 1, "searched": {"relaxations by the learned potential": 528, "constitutions ranked by DFT": 85, "forms that DFT began to relax": 12}, "other_forms": [{"form": "[Mn(C₂H₄NO₂)(H₂O)₅]⁺", "spin": "sextet", "shape": "capped trigonal prismatic", "donors": {"amine N of C₂H₄NO₂": 1, "carboxyl O of C₂H₄NO₂": 1, "H₂O": 5}, "free_energy_above_it_with_no_outer_waters_kJ_per_mol": {"ωB97M-V": 18.6, "PBE0-D3(BJ)": 22.6, "r²SCAN-D4": 16.9, "LC-ωPBE-D3(BJ)": 24.8}}, {"form": "[Mn(C₂H₄NO₂)(H₂O)₃]⁺", "spin": "sextet", "shape": "trigonal bipyramidal", "donors": {"amine N of C₂H₄NO₂": 1, "carboxyl O of C₂H₄NO₂": 1, "H₂O": 3}, "free_energy_above_it_with_no_outer_waters_kJ_per_mol": {"ωB97M-V": 12.6, "PBE0-D3(BJ)": 8.1, "r²SCAN-D4": 12.3, "LC-ωPBE-D3(BJ)": 7.0}}], "B3LYP-D4_harmonic_wavenumbers_cm⁻¹": "37 47 54 62 82 84 91 94 97 107 116 118 127 164 204 215 242 272 279 285 308 324 330 334 390 465 471 477 481 497 538 584 712 905 929 1036 1077 1159 1312 1354 1399 1436 1573 1577 1578 1579 1588 1612 3061 3116 3488 3558 3754 3756 3756 3757 3828 3832 3833 3834", "B3LYP-D4_atoms_Å": "Mn 0.000 0.000 0.000; N 1.840 -1.288 -0.044; C 2.597 -0.972 -1.266; C 1.704 -0.433 -2.392; O 2.161 -0.421 -3.552; O 0.549 0.009 -2.065; H 1.530 -2.262 -0.063; H 2.441 -1.199 0.778; H 3.169 -1.832 -1.646; H 3.321 -0.174 -1.040; O 1.205 1.854 0.422; O -0.287 -0.202 2.205; O -1.767 1.342 -0.216; O -1.417 -1.722 -0.293; H 1.306 2.473 -0.319; H -1.729 2.219 0.198; H -1.756 -1.840 -1.194; H -0.050 -1.058 2.597; H -2.198 -1.761 0.283; H 0.936 2.400 1.179; H -2.641 0.985 0.009; H -1.172 0.000 2.550", "forms_compared_with_outer_waters": {"about": "Each is from its own search, and as DFT left it. Their free energies are by ωB97M-V and the learned potential's vibrations, and are unsure by about 10 kJ/mol. ", "forms": [{"form": "[Mn(C₂H₄NO₂)(H₂O)₄]⁺", "spin": "sextet", "shape": "octahedral", "donors": {"amine N of C₂H₄NO₂": 1, "carboxyl O of C₂H₄NO₂": 1, "H₂O": 4}, "free_energy_kJ_per_mol": 0}, {"form": "[Mn(C₂H₄NO₂)(H₂O)₅]⁺", "spin": "sextet", "shape": "pentagonal bipyramidal", "donors": {"amine N of C₂H₄NO₂": 1, "carboxyl O of C₂H₄NO₂": 1, "H₂O": 5}, "free_energy_kJ_per_mol": 14}]}, "its_clusters_with_outer_waters": [{"hydrogen_bonds_given_to_the_outer_waters": 9, "hydrogen_bonds_taken_from_them": 6, "ωB97M-V_charge_on_them_e": 0.22, "B3LYP-D4_bonds_to_the_centre_Å": {"carboxyl O of C₂H₄NO₂": [2.194], "amine N of C₂H₄NO₂": [2.256], "H₂O": [2.231, 2.24, 2.241, 2.253]}, "ωB97M-V_chemical_potential_less_that_with_no_outer_waters_kJ_per_mol": -19.4}], "the_first_cluster's_B3LYP-D4_atoms_Å": "Mn 0.000 0.000 0.000; N 2.122 -0.729 0.243; C 2.861 -0.545 -1.014; C 1.953 -0.523 -2.244; O 2.476 -0.668 -3.368; O 0.703 -0.319 -2.054; H 2.073 -1.722 0.487; H 2.614 -0.270 1.011; H 3.640 -1.308 -1.167; H 3.366 0.433 -0.996; O 0.769 2.105 0.044; O -0.417 0.093 2.212; O -1.981 0.869 -0.584; O -0.919 -2.033 -0.038; H 0.081 2.746 -0.249; H -1.888 1.840 -0.749; H -1.196 -2.258 -0.963; H -0.305 -0.780 2.671; H -1.690 -2.175 0.570; H 0.996 2.338 0.975; H -2.401 0.495 -1.405; H -1.374 0.310 2.304; O -0.791 3.712 -3.618; H -0.737 2.744 -3.832; H -1.508 4.057 -4.171; O 1.039 -0.341 -5.677; H 1.580 -0.473 -4.856; H 1.615 0.149 -6.283; O -0.282 -2.384 3.305; H 0.263 -2.915 2.672; H 0.064 -2.568 4.191; O -0.675 1.034 -4.003; H -0.203 0.665 -4.785; H -0.188 0.612 -3.253; O -3.117 0.440 1.857; H -2.888 0.675 0.925; H -3.758 1.099 2.164; O 1.298 2.183 2.742; H 0.892 2.863 3.300; H 0.662 1.429 2.745; O -1.360 3.485 -0.996; H -1.825 4.255 -0.638; H -1.203 3.666 -1.963; O -2.774 -2.328 1.928; H -3.040 -1.385 1.993; H -2.045 -2.421 2.575; O -1.277 -2.282 -2.708; H -0.491 -1.699 -2.723; H -2.016 -1.651 -2.858; O 0.995 -3.545 1.193; H 0.303 -3.124 0.627; H 0.910 -4.499 1.045; O -2.936 -0.072 -2.921; H -3.828 0.197 -3.242; H -2.270 0.383 -3.489; O -5.464 0.640 -3.794; H -5.573 1.601 -3.867; H -6.144 0.368 -3.157"}], "run_times": ["a search by a learned potential (OrbMol-v2, with a cheap continuum), with single points by B3LYP-D4 in C-PCM water in PySCF, 4 runs (3 to 25 atoms): 18 to 440 s each on 8 vCPUs (AMD EPYC, Intel Xeon).", "relaxation of the likeliest forms by B3LYP-D4 in C-PCM water, in PySCF, 2 runs (19 to 22 atoms): 229 to 803 s each on 8 vCPUs (AMD EPYC).", "a search by a learned potential (OrbMol-v2, with a cheap continuum), with single points and forces by B3LYP-D4 in C-PCM water in PySCF, 3 runs (22 to 28 atoms): 303 to 1,418 s each on 8 vCPUs (AMD EPYC).", "relaxation of the likeliest forms by B3LYP-D4 in C-PCM water, in PySCF, 2 runs (3 to 9 atoms): 17 to 30 s each on 4 vCPUs (AMD EPYC).", "vibrations by B3LYP-D4 in C-PCM water, in PySCF, 2 runs (3 to 9 atoms): 5 to 64 s each on 4 vCPUs (AMD EPYC, Intel Xeon).", "def2-TZVPD single points in PySCF, in four functionals in SMD water, and in ωB97M-V also in C-PCM and a vacuum, 12 runs (3 to 25 atoms): 11 to 1,141 s each on 4 vCPUs (AMD EPYC, Intel Xeon).", "vibrations by B3LYP-D4 in C-PCM water, in PySCF, 6 runs (16 to 25 atoms): 174 to 879 s each on 16 vCPUs (AMD EPYC, Intel Xeon).", "a search of outer waters by a learned potential (OrbMol-v2, with a cheap continuum), 9 runs (45 to 61 atoms): 606 to 1,579 s each on 32 vCPUs (AMD EPYC, Intel Xeon).", "relaxation with outer waters by B3LYP-D4 in C-PCM water, in PySCF, 7 runs (45 to 58 atoms): 525 to 1,452 s each on 16 vCPUs (AMD EPYC, Intel Xeon).", "def2-TZVPD single points in PySCF, in three functionals in SMD water, 5 runs (45 to 55 atoms): 602 to 1,376 s each on 16 vCPUs (AMD EPYC, Intel Xeon).", "def2-TZVPD single points in PySCF, in three functionals in SMD water, 4 runs (58 to 61 atoms): 956 to 1,091 s each on 32 vCPUs (AMD EPYC, Intel Xeon).", "vibrations with outer waters by B3LYP-D4 in C-PCM water, in PySCF, 13 runs (45 to 58 atoms): 1,414 to 2,363 s each on 32 vCPUs (AMD EPYC, Intel Xeon).", "relaxation of the likeliest forms by B3LYP-D4 in C-PCM water, in PySCF, 2 runs (25 to 28 atoms): 573 to 1,211 s each on 16 vCPUs (AMD EPYC).", "def2-TZVPD single points in PySCF, in four functionals in SMD water, and in ωB97M-V also in C-PCM and a vacuum (28 atoms): 824 s on 8 vCPUs (Intel Xeon).", "relaxation with outer waters by B3LYP-D4 in C-PCM water, in PySCF, 2 runs (58 to 61 atoms): 786 to 1,033 s each on 32 vCPUs (AMD EPYC)."]}